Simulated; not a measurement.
{"formula": "Tl2BaP4O12", "space_group": "I-4", "property": "effective masses", "method": {"name": "r²SCAN without spin–orbit coupling or phonons, as the bare bands' conductivity masses, averaged over each edge's carriers at 300 K", "program": "The DFT code and BoltzTraP2 26.3.1", "known_error": "Without spin–orbit coupling, masses in compounds of Tl, Pb, Bi, Po or At can be far off, and in our tests on two lead chalcogenides were about four times the measured ones or more."}, "notes": ["A carrier's mass is the harmonic mean over directions.", "The distance to the next band is the least at one k-point, among the states within 0.1 eV of the edge.", "Spin–orbit coupling on its heavy atoms can change the masses markedly.", "Coordinates of k are in the reciprocal axes of the conventional cell.", "The remaining notes are on the crystal's structure and ground state.", "The gap in r²SCAN is typically 20 to 30% too narrow, by our tests.", "With spin–orbit coupling a gap in r²SCAN is usually too narrow, so it needn't be nearer the real one than the gap without."], "values": {"electron_mass_mₑ": 1.7, "electron_masses_by_direction_mₑ": {"in the ab plane": 3.4, "along c": 0.84}, "electron_density_of_states_mass_mₑ": 2.4, "effective_density_of_conduction_states_at_300_K_per_cm3": 9.5e+19, "conduction_bottom_at": "zone-boundary point k = (0, 0, 1)", "distance_to_the_next_conduction_band_eV": 0.72, "hole_mass_mₑ": 2.0, "hole_masses_by_direction_mₑ": {"in the ab plane": 1.8, "along c": 2.6}, "hole_density_of_states_mass_mₑ": 1.9, "effective_density_of_valence_states_at_300_K_per_cm3": 6.4e+19, "valence_top_at": "Γ", "distance_to_the_next_valence_band_eV": 0.47}, "structure": {"cell": {"a": 7.668, "c": 10.645}, "sites": [["Tl", "4e", 0, 0, 0.1673], ["Ba", "2c", 0, 0.5, 0.25], ["P", "8g", 0.1527, 0.2158, 0.5323], ["O", "8g", 0.0534, 0.8077, 0.5599], ["O", "8g", 0.1233, 0.6866, 0.0414], ["O", "8g", 0.1907, 0.7619, 0.3431]], "relaxed_in": "r²SCAN", "starting_structure": "a guess, made by putting other elements into another crystal's structure, and relaxing or resizing it with learned potentials"}, "ground_state": {"method": "r²SCAN", "program": "dft", "energy_above_hull_meV_per_atom": 0, "magnetic_order": "none"}, "run_times": {"this_property": ["r²SCAN single point with band energies (19 atoms, 3×3×3 k-mesh, bands at 32 k-points): 23 s on 4 vCPUs (Intel Xeon).", "r²SCAN single point with band energies, 4 runs (19 atoms, 3×3×3 k-mesh): from 31 s to 38 s (both of those: bands at 320 k-points) on 16 vCPUs (Intel Xeon), summing to 2.2 min.", "BoltzTraP2, band interpolation and Boltzmann transport (19 atoms, 3 bands, 426 irreducible k-points): 4 s on 4 vCPUs (AMD EPYC).", "Together these used 37 vCPU-minutes."]}}